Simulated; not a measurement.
{"formula": "MgSnN2", "space_group": "I-42d", "property": "point defect", "of": {"defect": "Mg on Sn's site"}, "method": {"name": "DD-RSH-CAM supercell at one k-point, with the atoms held where r²SCAN left them after a search in PBEsol, and corrected for its size", "program": "VASP 6.6.1, with our DFT code for the band gap and the permittivities, and pydefect 0.10.1 for the correction"}, "notes": ["Charges from 0 to −2 were calculated, in a supercell of 64 atoms whose images lie 9.7 Å apart. There, at one mean-value k-point, away from Γ, VASP relaxed twelve defect structures with PBEsol, and then, with r²SCAN, the best at each charge that the defect held. A relaxation stops, often at its first step in the second functional, once it is predicted to gain under 4 meV more in the first or 8 meV in the second, and that gain is counted. One that runs out of steps may have up to 50 meV left. The size correction (after Kumagai and Oba) uses a static permittivity of 9.3 to 10.2 by axis.", "VASP then ran DD-RSH-CAM on four of the defect's structures and on the perfect cell, with the atoms held. Those are the states that were stable in r²SCAN or might become so, and the hybrid hasn't tested any other charge. The valence-band top is the perfect cell's highest level, moved by r²SCAN's step from its k-point to the true top, and the gap of 2.6 eV is DD-RSH-CAM's by our DFT code. These values leave out spin–orbit coupling, which hardly changes the ground state's gap. DD-RSH-CAM's share of exact exchange falls from 100% at short range to 18% at long range, which is the inverse of the crystal's electronic permittivity, and is half way between at 0.4 Å.", "Each charge's spin was chosen at a k-point that splits degenerate levels, and in PBEsol unless another came close there, so a higher one may be the true one. Only the nearest neighbours are listed, so longer bonds may be left out.", "The remaining notes are on the crystal's structure and ground state.", "The gap in r²SCAN is typically 20 to 30% too narrow, by our tests."], "caution": "Some of these results are doubtful; see the notes after them.", "structure": {"cell": {"a": 4.83, "c": 9.564}, "sites": [["Mg", "4a", 0, 0, 0], ["Sn", "4b", 0, 0, 0.5], ["N", "8d", 0.254, 0.25, 0.125]], "relaxed_in": "r²SCAN", "starting_structure": "a calculated one from the Open Quantum Materials Database"}, "values": {"host_band_gap_eV": 2.57, "stable_charges": [0, -1, -2], "further_charges_may_be_stable": true, "transition_levels": [{"charges": "0/-1", "above_valence_band_eV": 1.09, "below_conduction_band_eV": 1.48}, {"charges": "-1/-2", "above_valence_band_eV": 1.76, "below_conduction_band_eV": 0.81}]}, "ground_state": {"method": "r²SCAN", "program": "our DFT code", "energy_above_hull_meV_per_atom": 21, "magnetic_order": "none"}, "notes_on_the_results": {"notes": ["As the Fermi level rises through the gap, the defect's charge goes from 0 to −1, then −2. (0/−1) lies 1.09 eV above the valence-band top and 1.48 eV below the conduction-band bottom. (−1/−2) lies 1.76 eV above the valence-band top and 0.81 eV below the conduction-band bottom. No positive state was found to be stable in the gap.", "Counting from the valence-band top, the study from r²SCAN's energies, in HSE06's gap of 2.2 eV, has (0/−1) not settled; (−1/−2) at 1.41 eV. That puts (−1/−2) 0.77 eV below HSE06's conduction-band bottom. That study's energy at a charge of −1 isn't plain r²SCAN's, whose self-interaction tends to spread a carrier. The trapped hole's energy is taken from its orbital, as calculated in the same structure without that carrier.", "At a charge of −2, it has 4 N at 2.08 Å, where Sn had 4 N at 2.07 Å. At a charge of −1, with one unpaired electron and 64% of the atoms' spin on one N, it has 4 N at 2.04 to 2.23 Å, where Sn had 4 N at 2.07 Å. At a charge of 0, with two unpaired electrons and 75% of the atoms' spin on three N, it has 4 N at 2.04 to 2.11 Å, where Sn had 4 N at 2.07 Å.", "At a charge of 0, DD-RSH-CAM leaves a force of 1.1 eV/Å, net of any in the perfect cell, on an atom, so that state might gain up to some tenths of an eV by relaxing. With self-interaction taken out, the study in r²SCAN traps a hole 1.41 eV from the valence-band top, at a charge of −1. Methods can differ by half an eV or more on such a carrier, even on one structure.", "No run was made at a positive charge, since the search stops where PBEsol shows no level of the defect's own for more holes, so such a state isn't ruled out.", "The remaining notes are on the crystal's structure and ground state.", "The crystal lies 21 meV per atom above another structure of this formula, one from the Materials Project in space group Pna2_1."], "on_the_method": {"known_error": "This sort of defect wasn't checked systematically, but donors' levels deeper than 0.1 eV were 0.4 eV from measured ones on average, and anion vacancies' 0.2 eV."}}, "run_times": {"this_property": ["Our DFT code, r²SCAN DFPT permittivity and Born charges with their ground state (8 atoms, 200 k-points, further k-points of its own for the field's response): 23 s on 16 vCPUs (AMD EPYC).", "Our DFT code, RPA@r²SCAN dielectric matrix at one q-point with its ground state (8 atoms, 9 k-points, 1,001 empty bands, 150 eV screening cutoff): 16 s on 16 vCPUs (AMD EPYC).", "Our DFT code, DD-RSH-CAM single point (8 atoms, 147 k-points): 13 min on 16 vCPUs (AMD EPYC).", "Our DFT code, HSE06 single point (8 atoms, 147 k-points): 7.6 min on 16 vCPUs (AMD EPYC).", "Our DFT code, r²SCAN single point with band energies (8 atoms, 6×6×6 k-mesh, bands at 4 k-points): 8 s on 4 vCPUs (AMD EPYC).", "Our DFT code, r²SCAN DFPT Γ-point phonons, permittivity and Born charges with their ground state (8 atoms, 200 k-points, further k-points of its own for the field's response): 28 s on 16 vCPUs (AMD EPYC).", "pydefect, finite-size charge corrections, 15 runs: 2 to 4 s each on 4 vCPUs, summing to 37 s.", "Its runs, timed or not, include those on the perfect crystal, and the semilocal search for the defect's structures."]}}